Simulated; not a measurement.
{"material": "Mo₃Ga on Si(111)", "family": "metallic compounds on silicon and germanium", "design": {"semiconductor": "Si", "face": "(111)", "contact": "Mo3Ga"}, "name": "Mo₃Ga on Si(111)", "semiconductor": "Si", "semiconductor_face": "(111)", "contact": "Mo3Ga", "contact_structure": "relaxed from COD 4003990", "contact_space_group": "Pm-3n", "spin": "none, so any magnetic order is left out", "terminating_element": null, "segregated_element": null, "method": "Periodic cells of alternating semiconductor and contact, each with two interfaces and its own orientation of the contact, which takes the strain. The learned potential PET-MAD chose each cell's endings and arrangement. Our DFT code then relaxed all but the semiconductor's middle in r²SCAN (PAW, 480 eV). A barrier joins r²SCAN's Fermi level to the bulk's HSE06 band edges through the electrostatic potential in that middle, with spin–orbit coupling in the valence edge. It and the interface energy are means of the cell's two interfaces. The interface energy is against the bulk semiconductor and the strained contact, whose strain energy is the learned potential's, at the chemical potentials given, which are in the middle of any range that is left free, and against the pure element for any added atoms. That with no reservoir has each cell at the potentials that favour it least, of those that the two crystals allow. A relaxation has settled once its forces are under 0.12 eV/Å and the next step promises under 0.03 eV, or once they are under 0.35 eV/Å and two steps have gained under 0.03 eV.", "check_against_measurements": {"summary": "This method failed its comparison with measurements on such contacts. Against published barriers of 12 compound contacts on Si and Ge, half of them sputtered nitrides and most with one reading, it was 0.30 eV off (root mean square). The difference between two contacts was 0.36 eV off, which is worse than the 0.26 eV of predicting none, and had the right sign in only 7 of 18 pairs that differ by 0.2 eV or more. Three of the nitrides, including the worst miss, had an amorphous layer at the interface, which the calculation lacks, but it fails without them too. SiGe and interface energies are unchecked. So these values are this method's, and aren't known to be a real contact's.", "properties": {}}, "notes": ["with one cell, the barrier is that of the arrangement found, and another search could give a different one", "every interface is clean and at 0 K; the search lets the outer 3 to 4 Å of each crystal mix, which for a reactive metal can take up most or all of the contact, as that may be only 11 Å thick", "the search is short and can miss the lowest arrangement, and the barriers have no image lowering or band bending", "the k-mesh is shifted to leave out the zone's centre, so states at a band's very edge aren't sampled; a negative barrier means that the Fermi level lies in the band, and its size is rough", "VASP supplied the band edges' small steps from the k-mesh to the true extrema, and the spin–orbit shift"], "electron_barrier_eV": 0.39, "hole_barrier_eV": 0.73, "hse06_band_gap_eV": 1.12, "interface_energy_J_per_m2": 0.85, "interface_energy_with_no_reservoir_J_per_m2": 1.04, "values_are": "means over the cells", "cells_without_a_result": 0, "barrier_standard_error_eV": 0.14, "barrier_standard_error_is": "from the 0.14 eV by which such a contact's cells usually scatter", "chemical_potentials_against_the_elements_eV": {"Si": 0.0, "Mo": -0.13, "Ga": -0.38}, "cells": [{"contact_face": "(110)", "contact_strains_percent": [3.8, -4.6], "area_angstrom2": 102.5, "formula": "Ga18Mo74Si125", "electron_barrier_eV": 0.39, "hole_barrier_eV": 0.73, "interface_energy_J_per_m2": 0.85, "rough_electron_barriers_at_the_semiconductors_upper_and_lower_faces_from_the_field_in_its_middle_eV": [0.52, 0.27], "k_mesh": [4, 2, 1], "largest_force_eV_per_angstrom": 0.052, "relaxation_settled": true, "thickest_mixed_layer_angstrom": 1.2, "contact_atoms": 92, "contact_atoms_over_3.6_angstrom_from_the_semiconductors": 54, "structure_from_the_learned_potential": {"lattice_angstrom": [[0.0, 6.662, 0.0], [-15.386, 0.0, 0.0], [-3.974, 0.113, 37.222]], "species": ["Ga", "Ga", "Ga", "Ga", "Ga", "Ga", "Mo", "Mo", "Mo", "Mo", "Mo", "Mo", "Mo", "Mo", "Mo", "Mo", "Mo", "Mo", "Mo", "Mo", "Mo", "Mo", "Mo", "Mo", "Si", "Si", "Si", "Si", "Si", "Si", "Si", "Si", "Si", "Si", "Si", "Si", "Si", "Si", "Si", "Si", "Si", "Si", "Si", "Si", "Si", "Si", "Si", "Si", "Si", "Si", "Si", "Si", "Si", "Si", "Si", "Si", "Si", "Si", "Si", "Si", "Si", "Si", "Si", "Si", "Si", "Si", "Si", "Si", "Si", "Si", "Si", "Si", "Si", "Si", "Si", "Si", "Si", "Si", "Si", "Si", "Si", "Si", "Si", "Si", "Si", "Si", "Si", "Si", "Si", "Si", "Si", "Si", "Si", "Si", "Si", "Si", "Si", "Si", "Si", "Si", "Si", "Si", "Si", "Si", "Si", "Si", "Si", "Si", "Si", "Si", "Si", "Si", "Si", "Si", "Si", "Si", "Si", "Si", "Si", "Si", "Si", "Si", "Si", "Si", "Si", "Si", "Si", "Si", "Si", "Si", "Si", "Si", "Si", "Si", "Si", "Si", "Si", "Si", "Si", "Mo", "Mo", "Si", "Si", "Si", "Si", "Si", "Si", "Si", "Si", "Si", "Si", "Mo", "Mo", "Mo", "Mo", "Mo", "Mo", "Mo", "Mo", "Mo", "Mo", "Mo", "Mo", "Mo", "Mo", "Mo", "Mo", "Mo", "Mo", "Ga", "Ga", "Ga", "Ga", "Ga", "Ga", "Mo", "Mo", "Mo", "Mo", "Mo", "Mo", "Mo", "Mo", "Mo", "Mo", "Mo", "Mo", "Mo", "Mo", "Mo", "Mo", "Mo", "Mo", "Ga", "Ga", "Ga", "Ga", "Ga", "Ga", "Mo", "Mo", "Mo", "Mo", "Mo", "Mo", "Mo", "Mo", "Mo", "Mo", "Mo", "Mo", "Mo", "Mo", "Mo", "Mo", "Mo", "Mo"], "cartesian_positions_angstrom": [[-6.362, 4.883, -15.101], [-8.933, 1.562, -15.055], [-1.23, 4.894, -15.046], [-3.808, 1.565, -15.041], [-11.502, 4.876, -15.026], [-14.069, 1.546, -15.026], [-1.246, 2.398, -14.199], [-14.066, 4.033, -14.182], [-8.938, 4.025, -14.183], [-3.805, 4.02, -14.178], [-6.384, 2.44, -14.184], [-11.503, 2.42, -14.154], [-7.636, 6.535, -13.379], [-5.089, 6.562, -13.365], [-10.209, 6.547, -13.337], [-12.769, 6.546, -13.304], [-2.519, 6.568, -13.314], [-15.344, 6.552, -13.235], [-6.368, 4.208, -12.414], [-1.314, 4.15, -12.398], [-14.002, 2.284, -12.34], [-8.971, 2.2, -12.295], [-11.427, 4.28, -12.213], [-3.887, 2.193, -12.218], [-6.42, 1.572, -11.788], [-3.875, 4.844, -11.767], [-14.152, 4.794, -11.754], [-8.857, 4.834, -11.755], [-1.169, 1.67, -11.756], [-11.474, 1.601, -11.728], [-1.248, 6.038, -10.837], [-14.298, 0.401, -10.737], [-8.257, 0.32, -10.75], [-3.481, 0.29, -10.676], [-11.996, 6.147, -10.658], [-5.351, 3.273, -10.411], [-2.451, 3.232, -10.392], [-12.856, 3.257, -10.368], [-10.043, 3.229, -10.358], [-15.364, 6.674, -8.435], [-7.719, 0.031, -8.408], [-11.555, 6.606, -8.326], [-3.841, 0.035, -8.315], [-13.399, 3.305, -8.13], [-1.956, 3.315, -8.14], [-5.731, 3.318, -8.138], [-9.657, 3.32, -8.103], [-15.365, 4.47, -7.529], [-7.693, 4.48, -7.517], [-5.786, 1.079, -7.485], [-9.633, 1.062, -7.478], [-13.454, 1.055, -7.463], [-1.893, 1.075, -7.473], [-3.84, 4.498, -7.428], [-11.538, 4.468, -7.383], [-5.77, 1.11, -5.104], [-7.693, 4.442, -5.104], [-1.923, 1.11, -5.104], [-3.846, 4.442, -5.104], [-13.462, 1.11, -5.104], [0.0, 4.442, -5.104], [-9.616, 1.11, -5.104], [-11.539, 4.442, -5.104], [-3.846, 2.221, -4.318], [-5.77, 5.552, -4.318], [0.0, 2.221, -4.318], [-1.923, 5.552, -4.318], [-11.539, 2.221, -4.318], [-13.462, 5.552, -4.318], [-7.693, 2.221, -4.318], [-9.616, 5.552, -4.318], [-3.846, 2.221, -1.963], [-5.77, 5.552, -1.963], [0.0, 2.221, -1.963], [-1.923, 5.552, -1.963], [-11.539, 2.221, -1.963], [-13.462, 5.552, -1.963], [-7.693, 2.221, -1.963], [-9.616, 5.552, -1.963], [-1.923, 3.331, -1.178], [-3.846, 0.0, -1.178], [-13.462, 3.331, -1.178], [0.0, 6.662, -1.178], [-9.616, 3.331, -1.178], [-11.539, 6.662, -1.178], [-5.77, 3.331, -1.178], [-7.693, 6.662, -1.178], [-1.923, 3.331, 1.178], [-3.846, 6.662, 1.178], [-13.462, 3.331, 1.178], [0.0, 6.662, 1.178], [-9.616, 3.331, 1.178], [-11.539, 6.662, 1.178], [-5.77, 3.331, 1.178], [-7.693, 6.662, 1.178], [0.0, 4.442, 1.963], [-1.923, 1.11, 1.963], [-11.539, 4.442, 1.963], [-13.462, 1.11, 1.963], [-7.693, 4.442, 1.963], [-9.616, 1.11, 1.963], [-3.846, 4.442, 1.963], [-5.77, 1.11, 1.963], [0.0, 4.442, 4.318], [-1.923, 1.11, 4.318], [-11.539, 4.442, 4.318], [-13.462, 1.11, 4.318], [-7.693, 4.442, 4.318], [-9.616, 1.11, 4.318], [-3.846, 4.442, 4.318], [-5.77, 1.11, 4.318], [-13.462, 5.552, 5.104], [0.0, 2.221, 5.104], [-9.616, 5.552, 5.104], [-11.539, 2.221, 5.104], [-5.77, 5.552, 5.104], [-7.693, 2.221, 5.104], [-1.923, 5.552, 5.104], [-3.846, 2.221, 5.104], [-5.782, 5.477, 7.394], [-1.949, 5.502, 7.412], [-15.364, 2.227, 7.453], [-9.593, 5.547, 7.487], [-11.516, 2.26, 7.498], [-3.826, 2.266, 7.512], [-7.679, 2.238, 7.486], [-13.514, 5.525, 7.523], [-3.884, 6.642, 8.062], [-11.556, 6.67, 8.148], [-7.617, 6.66, 8.174], [-0.104, 0.017, 8.21], [-1.823, 3.336, 8.362], [-5.778, 3.328, 8.392], [-13.468, 3.295, 8.38], [-9.588, 3.362, 8.387], [-6.772, 0.384, 10.325], [-4.105, 6.505, 10.328], [-1.026, 6.516, 10.36], [-11.607, 6.67, 10.442], [-0.321, 3.985, 10.719], [-7.016, 3.035, 10.742], [-4.664, 3.879, 10.738], [-2.521, 2.828, 10.766], [-9.686, 3.768, 10.761], [-13.4, 2.857, 10.776], [-0.033, 1.643, 11.746], [-13.01, 5.086, 11.742], [-7.918, 5.138, 11.76], [-10.301, 1.58, 11.751], [-2.478, 5.004, 11.849], [-5.225, 1.65, 11.872], [-2.721, 0.839, 12.195], [-5.427, 5.67, 12.265], [-10.395, 5.645, 12.323], [-12.864, 1.003, 12.345], [-7.804, 0.977, 12.478], [-0.044, 5.758, 12.521], [-11.634, 3.339, 13.307], [-1.349, 3.261, 13.359], [-9.035, 3.302, 13.351], [-3.908, 3.332, 13.379], [-14.2, 3.347, 13.383], [-6.491, 3.354, 13.42], [-10.354, 0.806, 14.205], [-2.647, 5.838, 14.227], [-5.241, 0.787, 14.225], [-12.91, 5.858, 14.215], [-7.799, 5.851, 14.237], [-0.082, 0.842, 14.252], [-2.668, 1.643, 15.073], [-10.345, 4.991, 15.066], [-5.202, 4.997, 15.088], [-12.899, 1.669, 15.083], [-0.104, 4.993, 15.123], [-7.77, 1.664, 15.128], [-10.355, 2.489, 15.952], [-0.089, 2.495, 16.0], [-5.198, 2.471, 15.982], [-12.898, 4.177, 15.959], [-2.654, 4.17, 15.98], [-7.787, 4.171, 15.988], [-9.069, 6.654, 16.869], [-14.19, 6.669, 16.87], [-3.932, 6.652, 16.87], [-11.629, 6.661, 16.857], [-1.371, 6.67, 16.871], [-6.499, 6.646, 16.87], [-10.344, 4.176, 17.724], [-0.088, 4.188, 17.762], [-5.216, 4.168, 17.743], [-12.912, 2.485, 17.737], [-2.647, 2.479, 17.745], [-7.777, 2.479, 17.752], [-10.343, 1.67, 18.619], [-0.085, 1.666, 18.653], [-5.213, 1.657, 18.638], [-12.909, 4.998, 18.632], [-2.65, 4.996, 18.643], [-7.781, 4.994, 18.646], [-10.347, 5.822, 19.511], [-0.092, 5.819, 19.544], [-5.211, 5.805, 19.527], [-12.905, 0.851, 19.522], [-2.652, 0.85, 19.537], [-7.776, 0.844, 19.531], [-9.063, 3.322, 20.395], [-14.197, 3.336, 20.409], [-3.934, 3.326, 20.411], [-11.631, 3.327, 20.388], [-1.373, 3.333, 20.42], [-6.494, 3.323, 20.408], [-10.337, 0.841, 21.27], [-0.087, 0.85, 21.334], [-5.22, 0.833, 21.29], [-12.92, 5.822, 21.298], [-2.645, 5.828, 21.304], [-7.772, 5.815, 21.312]]}, "structure_relaxed_in_r2scan": {"lattice_angstrom": [[0.0, 6.662, 0.0], [-15.386, 0.0, 0.0], [-3.971, 0.09, 37.176]], "species": ["Ga", "Ga", "Ga", "Ga", "Ga", "Ga", "Mo", "Mo", "Mo", "Mo", "Mo", "Mo", "Mo", "Mo", "Mo", "Mo", "Mo", "Mo", "Mo", "Mo", "Mo", "Mo", "Mo", "Mo", "Si", "Si", "Si", "Si", "Si", "Si", "Si", "Si", "Si", "Si", "Si", "Si", "Si", "Si", "Si", "Si", "Si", "Si", "Si", "Si", "Si", "Si", "Si", "Si", "Si", "Si", "Si", "Si", "Si", "Si", "Si", "Si", "Si", "Si", "Si", "Si", "Si", "Si", "Si", "Si", "Si", "Si", "Si", "Si", "Si", "Si", "Si", "Si", "Si", "Si", "Si", "Si", "Si", "Si", "Si", "Si", "Si", "Si", "Si", "Si", "Si", "Si", "Si", "Si", "Si", "Si", "Si", "Si", "Si", "Si", "Si", "Si", "Si", "Si", "Si", "Si", "Si", "Si", "Si", "Si", "Si", "Si", "Si", "Si", "Si", "Si", "Si", "Si", "Si", "Si", "Si", "Si", "Si", "Si", "Si", "Si", "Si", "Si", "Si", "Si", "Si", "Si", "Si", "Si", "Si", "Si", "Si", "Si", "Si", "Si", "Si", "Si", "Si", "Si", "Si", "Mo", "Mo", "Si", "Si", "Si", "Si", "Si", "Si", "Si", "Si", "Si", "Si", "Mo", "Mo", "Mo", "Mo", "Mo", "Mo", "Mo", "Mo", "Mo", "Mo", "Mo", "Mo", "Mo", "Mo", "Mo", "Mo", "Mo", "Mo", "Ga", "Ga", "Ga", "Ga", "Ga", "Ga", "Mo", "Mo", "Mo", "Mo", "Mo", "Mo", "Mo", "Mo", "Mo", "Mo", "Mo", "Mo", "Mo", "Mo", "Mo", "Mo", "Mo", "Mo", "Ga", "Ga", "Ga", "Ga", "Ga", "Ga", "Mo", "Mo", "Mo", "Mo", "Mo", "Mo", "Mo", "Mo", "Mo", "Mo", "Mo", "Mo", "Mo", "Mo", "Mo", "Mo", "Mo", "Mo"], "cartesian_positions_angstrom": [[-6.373, 4.898, -15.081], [-8.941, 1.586, -15.035], [-1.236, 4.909, -15.02], [-3.82, 1.593, -15.027], [-11.506, 4.891, -15.015], [-14.085, 1.567, -15.006], [-1.25, 2.413, -14.16], [-14.082, 4.061, -14.155], [-8.936, 4.035, -14.126], [-3.815, 4.039, -14.134], [-6.407, 2.466, -14.126], [-11.502, 2.448, -14.116], [-7.634, 6.55, -13.341], [-5.085, 6.581, -13.325], [-10.219, 6.568, -13.301], [-12.765, 6.582, -13.263], [-2.542, 6.572, -13.278], [-15.352, 6.567, -13.161], [-6.382, 4.249, -12.375], [-1.312, 4.146, -12.357], [-14.008, 2.338, -12.317], [-8.961, 2.204, -12.274], [-11.409, 4.3, -12.208], [-3.923, 2.207, -12.214], [-6.406, 1.606, -11.756], [-3.899, 4.864, -11.711], [-14.136, 4.812, -11.711], [-8.902, 4.849, -11.715], [-1.19, 1.68, -11.712], [-11.465, 1.62, -11.701], [-1.258, 6.054, -10.786], [-14.24, 0.409, -10.76], [-8.138, 0.311, -10.74], [-3.469, 0.32, -10.68], [-11.995, 6.149, -10.67], [-5.314, 3.312, -10.391], [-2.498, 3.26, -10.388], [-12.804, 3.227, -10.362], [-10.103, 3.204, -10.351], [-15.391, 6.657, -8.494], [-7.708, 0.024, -8.386], [-11.561, 6.605, -8.328], [-3.848, 0.048, -8.318], [-13.402, 3.293, -8.135], [-1.963, 3.314, -8.148], [-5.731, 3.332, -8.132], [-9.663, 3.303, -8.105], [-15.372, 4.466, -7.537], [-7.698, 4.472, -7.511], [-5.786, 1.086, -7.474], [-9.634, 1.044, -7.476], [-13.477, 1.038, -7.475], [-1.899, 1.073, -7.476], [-3.837, 4.505, -7.423], [-11.542, 4.455, -7.379], [-5.77, 1.11, -5.104], [-7.693, 4.442, -5.104], [-1.923, 1.11, -5.104], [-3.846, 4.442, -5.104], [-13.462, 1.11, -5.104], [0.0, 4.442, -5.104], [-9.616, 1.11, -5.104], [-11.539, 4.442, -5.104], [-3.846, 2.221, -4.318], [-5.77, 5.552, -4.318], [0.0, 2.221, -4.318], [-1.923, 5.552, -4.318], [-11.539, 2.221, -4.318], [-13.462, 5.552, -4.318], [-7.693, 2.221, -4.318], [-9.616, 5.552, -4.318], [-3.846, 2.221, -1.963], [-5.77, 5.552, -1.963], [0.0, 2.221, -1.963], [-1.923, 5.552, -1.963], [-11.539, 2.221, -1.963], [-13.462, 5.552, -1.963], [-7.693, 2.221, -1.963], [-9.616, 5.552, -1.963], [-1.923, 3.331, -1.178], [-3.846, 0.0, -1.178], [-13.462, 3.331, -1.178], [0.0, 6.662, -1.178], [-9.616, 3.331, -1.178], [-11.539, 6.662, -1.178], [-5.77, 3.331, -1.178], [-7.693, 6.662, -1.178], [-1.923, 3.331, 1.178], [-3.846, 6.662, 1.178], [-13.462, 3.331, 1.178], [0.0, 6.662, 1.178], [-9.616, 3.331, 1.178], [-11.539, 6.662, 1.178], [-5.77, 3.331, 1.178], [-7.693, 6.662, 1.178], [0.0, 4.442, 1.963], [-1.923, 1.11, 1.963], [-11.539, 4.442, 1.963], [-13.462, 1.11, 1.963], [-7.693, 4.442, 1.963], [-9.616, 1.11, 1.963], [-3.846, 4.442, 1.963], [-5.77, 1.11, 1.963], [0.0, 4.442, 4.318], [-1.923, 1.11, 4.318], [-11.539, 4.442, 4.318], [-13.462, 1.11, 4.318], [-7.693, 4.442, 4.318], [-9.616, 1.11, 4.318], [-3.846, 4.442, 4.318], [-5.77, 1.11, 4.318], [-13.462, 5.552, 5.104], [0.0, 2.221, 5.104], [-9.616, 5.552, 5.104], [-11.539, 2.221, 5.104], [-5.77, 5.552, 5.104], [-7.693, 2.221, 5.104], [-1.923, 5.552, 5.104], [-3.846, 2.221, 5.104], [-5.768, 5.461, 7.392], [-1.94, 5.516, 7.413], [-15.371, 2.25, 7.455], [-9.587, 5.519, 7.495], [-11.513, 2.251, 7.496], [-3.796, 2.278, 7.506], [-7.647, 2.214, 7.476], [-13.522, 5.523, 7.52], [-3.883, 6.649, 8.072], [-11.554, 6.652, 8.141], [-7.609, 6.629, 8.183], [-0.102, 0.043, 8.209], [-1.816, 3.373, 8.389], [-5.753, 3.306, 8.379], [-13.463, 3.29, 8.373], [-9.564, 3.317, 8.376], [-6.74, 0.414, 10.318], [-4.086, 6.543, 10.355], [-1.009, 6.543, 10.367], [-11.642, 6.638, 10.426], [-0.286, 4.025, 10.716], [-6.919, 3.023, 10.722], [-4.604, 3.899, 10.764], [-2.512, 2.845, 10.784], [-9.569, 3.715, 10.759], [-13.445, 2.816, 10.782], [-0.015, 1.653, 11.738], [-13.019, 5.084, 11.726], [-7.908, 5.134, 11.721], [-10.346, 1.556, 11.764], [-2.444, 5.024, 11.813], [-5.22, 1.661, 11.892], [-2.733, 0.859, 12.209], [-5.443, 5.684, 12.259], [-10.385, 5.612, 12.301], [-12.876, 0.99, 12.357], [-7.842, 0.98, 12.441], [-0.022, 5.794, 12.519], [-11.64, 3.329, 13.282], [-1.346, 3.28, 13.368], [-9.039, 3.308, 13.347], [-3.906, 3.362, 13.346], [-14.201, 3.353, 13.388], [-6.49, 3.352, 13.44], [-10.35, 0.782, 14.174], [-2.672, 5.843, 14.21], [-5.244, 0.775, 14.231], [-12.909, 5.861, 14.196], [-7.794, 5.854, 14.212], [-0.092, 0.871, 14.258], [-2.686, 1.656, 15.086], [-10.362, 4.989, 15.065], [-5.215, 4.99, 15.11], [-12.893, 1.667, 15.093], [-0.096, 5.021, 15.124], [-7.796, 1.655, 15.124], [-10.359, 2.5, 15.945], [-0.084, 2.518, 15.999], [-5.222, 2.481, 15.988], [-12.914, 4.168, 15.95], [-2.644, 4.168, 15.97], [-7.811, 4.161, 15.982], [-9.076, 6.656, 16.85], [-14.19, 6.668, 16.862], [-3.938, 6.656, 16.855], [-11.635, 6.659, 16.854], [-1.378, 6.68, 16.857], [-6.503, 6.651, 16.84], [-10.35, 4.166, 17.714], [-0.09, 4.183, 17.752], [-5.213, 4.166, 17.734], [-12.919, 2.496, 17.735], [-2.66, 2.494, 17.735], [-7.795, 2.483, 17.735], [-10.354, 1.666, 18.61], [-0.092, 1.67, 18.647], [-5.222, 1.655, 18.627], [-12.91, 5.0, 18.629], [-2.654, 5.0, 18.628], [-7.786, 4.991, 18.634], [-10.351, 5.825, 19.51], [-0.092, 5.833, 19.527], [-5.228, 5.811, 19.524], [-12.91, 0.845, 19.513], [-2.65, 0.849, 19.524], [-7.787, 0.831, 19.512], [-9.062, 3.318, 20.382], [-14.199, 3.339, 20.396], [-3.936, 3.328, 20.401], [-11.634, 3.326, 20.384], [-1.379, 3.333, 20.414], [-6.497, 3.324, 20.402], [-10.346, 0.83, 21.262], [-0.091, 0.83, 21.323], [-5.228, 0.822, 21.271], [-12.927, 5.836, 21.294], [-2.65, 5.834, 21.277], [-7.777, 5.833, 21.305]]}}], "notes_on_the_results": {"notes": ["the search could add or remove atoms at the chemical potentials given, as if from a reservoir, and the interface energy includes what that gained; had the two crystals been their only source, with pure elements left over, the same cells would give 1.04 J/m², or less if those elements reacted in turn"]}, "run_times": ["structure search with the learned potential PET-MAD, 2 runs (85 to 217 atoms): 646 to 1,098 s each on 16 vCPUs (AMD EPYC).", "r²SCAN relaxation in our DFT code (217 atoms): 315 s on 16 vCPUs (AMD EPYC).", "r²SCAN single point in our DFT code (217 atoms): 2,365 s on 16 vCPUs (Intel Xeon)."]}